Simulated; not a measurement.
{"formula": "RbSr2Cr2F11", "space_group": "I4/mmm", "property": "magnetic ground state among collinear orders", "method": {"name": "r²SCAN+U (U = 1 eV on Cr)", "program": "dft", "known_error": "On oxides and halides with a U in our tests, it told rightly whether a magnet has a net moment or is an antiferromagnet in 158 of 184, missed measured ordered moments by 0.3 μB on average, and gave an order to 10 of 11 that really have none. Its competing phases and elements may have used any of our builds. Put on one zero, their energies agreed within 0.13 meV per atom in nine of ten, but about one magnetic run in fifty ended in another state."}, "notes": ["The moments are spins alone, and a site's is that within a sphere whose radius is about 0.4 of its atom's shortest bond.", "In our tests on five chlorides and bromides, the gap in r²SCAN with a U was up to 1.5 eV too narrow. We have tested no fluoride, whose gap may be several eV too narrow."], "caution": "Some of these results are doubtful; see the notes after them.", "structure": {"cell": {"a": 5.726, "c": 14.971}, "sites": [["Rb", "2a", 0, 0, 0], ["Sr", "4d", 0, 0.5, 0.25], ["Cr", "4e", 0, 0, 0.3727], ["F", "2b", 0, 0, 0.5], ["F", "4e", 0, 0, 0.2472], ["F", "16m", 0.2343, 0.2343, 0.3624]], "relaxed_in": "r²SCAN+U (U = 1 eV on Cr)", "starting_structure": "a calculated one, made by putting other elements into a structure from the Materials Project or the Crystallography Open Database and relaxing it with the learned potential PET-OMat"}, "values": {"magnetic_order": "antiferromagnetic", "kind_of_order_is_decided_in_this_method": true, "net_moment_μB_per_formula_unit": 0.0, "site_moments_μB": {"Cr": [2.37, -2.37]}, "list_of_orders": [{"order": "spins opposed in all of the Cr–Cr pairs at 3.82 Å, half at 5.46 Å and all at 5.73 Å", "energy_meV_per_magnetic_atom": -11.6}, {"order": "the ground state's order (spins opposed in all of the Cr–Cr pairs at 3.82 Å, all at 5.46 Å and none at 5.73 Å)", "energy_meV_per_magnetic_atom": -11.6}, {"order": "spins opposed in all of the Cr–Cr pairs at 3.82 Å, half at 5.46 Å and half at 5.73 Å", "energy_meV_per_magnetic_atom": -11.5}, {"order": "spins opposed in all of the Cr–Cr pairs at 3.82 Å, none at 5.46 Å and none at 5.73 Å", "energy_meV_per_magnetic_atom": -11.4}, {"order": "parallel spins", "energy_meV_per_magnetic_atom": 0}]}, "ground_state": {"method": "r²SCAN+U", "program": "dft", "energy_above_hull_meV_per_atom": 4}, "notes_on_the_results": {"notes": ["By their coarse meshes of k-points, the list's energies can be several meV off.", "Spins are opposed in all of the Cr–Cr pairs at 3.81 Å and in all at 5.47 Å. The spins form alternating (001) layers, 3.8 Å apart. The pairs that F bridges at over 140° are Cr–F–Cr at 3.81 Å (180°), all opposed.", "This is the lowest state found from nine collinear starts. The list's distances and energies, per Cr, are from rougher runs with fewer k-points, on the structure relaxed from parallel spins. With the two compared states relaxed and with the full k-points, this state lies 11.8 meV per Cr below parallel spins. The list leaves out further states, from −0.2 up."]}}